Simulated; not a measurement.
{"formula": "MgNb3O8", "space_group": "Cm", "property": "spontaneous polarisation and its reversal", "method": {"name": "r²SCAN, with a search for a non-polar structure from which the Berry phase could be followed, at 0 K", "program": "The DFT code, with our own scripts for that search", "known_error": "The error of these figures isn't known, since our tests against measurement counted no such run."}, "notes": ["Of six far references that were found, DFT was given only the one that a learned potential, PET-OMat, chose after relaxing each itself. No value here is the potential's.", "References were sought only in the cell of the crystal's magnetic order. An antipolar order that needs a larger cell wasn't tried, and could lie far lower, even below the crystal.", "The search can miss a real ferroelectric, as in our tests it did NaNO₂, which reverses by turning its groups.", "The remaining notes are on the crystal's structure and ground state.", "r²SCAN can choose the wrong magnetic order, or give one to a crystal that really has none."], "caution": "Some of these results are doubtful; see the notes after them.", "structure": {"cell": {"a": 12.598, "b": 3.922, "c": 6.759, "beta": 106.79}, "sites": [["Mg", "2a", 0, 0, 0], ["Nb", "2a", 0.0941, 0, 0.5756], ["Nb", "2a", 0.301, 0, 0.0161], ["Nb", "2a", 0.3999, 0, 0.6035], ["O", "2a", 0.061, 0, 0.3036], ["O", "2a", 0.1474, 0, 0.9294], ["O", "2a", 0.2541, 0, 0.6559], ["O", "2a", 0.3394, 0, 0.3124], ["O", "2a", 0.4478, 0, 0.9309], ["O", "2a", 0.5684, 0, 0.6151], ["O", "2a", 0.8271, 0, 0.0106], ["O", "2a", 0.9385, 0, 0.6456]], "relaxed_in": "r²SCAN", "starting_structure": "a calculated one from the Alexandria database"}, "values": {"spontaneous_polarisation_μC_per_cm2": null, "switching_barrier_upper_bound_meV_per_atom": null, "polar_well_depth_upper_bound_meV_per_atom": null, "ideal_switching_field_upper_bound_MV_per_cm": null}, "ground_state": {"method": "r²SCAN", "program": "dft", "energy_above_hull_meV_per_atom": 56, "magnetic_order": "antiferromagnetic"}, "notes_on_the_results": {"notes": ["This run failed a check, so its figures are only in these notes, as calculated, and aren't given as values. The non-polar structure that was found is so distant that, without a firm path to it, it says little of the polar well.", "No polarisation or barrier is given. The reference is a non-polar structure halfway to the reversed crystal, but it came out with no gap, or one under 0.15 eV, which in a magnet may be a failing of the calculation. Each atom is taken straight to a nearby place of its kind in the reversed copy, so routes on which a group turns far, and most on which layers slide, aren't tried.", "Relaxed with its symmetry held, the reference has space group P2/m, and came out 135 meV per atom above the crystal.", "With its own axes and origin, it has a = 3.907 Å, b = 6.398 Å, c = 6.517 Å and beta = 105.09°, with Mg at 1a (0, 0, 0), Nb at 1c (0, 0, 0.5), Nb at 2n (0.1716, 0.5, 0.7958), O at 1f (0, 0.5, 0.5), O at 1g (0.5, 0, 0.5), O at 2n (0.3126, 0.5, 0.1304) and O at 4o (0.1024, 0.1985, 0.778).", "This reference did relax, but we give no depth for the polar well where a calculation on its route failed or is in doubt.", "The search found only far references, which take a large shear, or a shift of over 1.2 Å for some atom or 0.56 Å as a root mean square. A real crystal may well not switch by so long a route.", "The remaining notes are on the crystal's structure and ground state.", "In r²SCAN, a gap as narrow as this crystal's is often half the real one, or less."]}, "run_times": {"this_property": ["The learned potential PET-OMat, screening of polarisation-switching paths (24 atoms, 6 paths): 66 s on 4 vCPUs (AMD EPYC).", "r²SCAN relaxation, 2 runs (24 atoms, spin-polarised): 74 s (120 k-points, 6 steps) and 2.2 min (72 k-points, 12 steps) on 16 vCPUs (Intel Xeon).", "r²SCAN single point (24 atoms, 288 k-points, spin-polarised): 71 s on 16 vCPUs (Intel Xeon).", "Together these used 79 vCPU-minutes."]}}